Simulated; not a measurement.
{"formula": "Cs2LiPuCl6", "space_group": "Fm-3m", "property": "orbital make-up of the electronic states", "method": {"name": "r²SCAN+U (U = 1 eV on Pu), with Löwdin's projections of the states", "program": "dft", "known_error": "We haven't tested it with a U on an f shell, and without a U another choice of orbitals often changes a share by 10 to 60% of itself, and typically moves a centre by 0.1 eV, or by 0.3 for an early metal's d and 0.7 for a metal's p."}, "notes": ["The DFT code projects the states on free atoms' orbitals, made orthogonal by Löwdin's method, and our own script averages over energy, so counts and shares are approximate.", "A shell's centre is the mean energy of the middle 80% of its filled states, over all its element's atoms, and its marks are the means around their 10% and 90% points. Its count includes its share of the bonds, so a formally empty shell has one too.", "Energies are from the valence-band top, and states are counted down to −12 eV, or −17 for Cs 5p, Pu 6d and Cl 3p. A shell may have gaps between its marks, so its centre is a mean and needn't be a level. Weight in a distant band can pull a mark far out, and the centre too.", "The U lowers the filled states of the shell that it acts on and raises the empty ones, so these figures depend on its size.", "In reality the 5f states of Pu are much changed by spin–orbit coupling and by correlation, which are left out, so their figures are only a rough guide.", "The shares of the highest filled and the lowest empty state are means over any states that are degenerate with them. Those within 0.3 eV can differ, since a flatter band nearby can outweigh that state.", "The rest of the states lies in shells that aren't named, such as most elements' outer s, or in no orbital, as between the atoms. Most metals' empty p shells aren't projected on, so their neighbours' counts and shares take in part of that weight.", "The empty d shell of Cs isn't projected on, so the other atoms' shares take in part of that weight.", "The d shell of Pu is wide enough to take in part of the neighbours' states, so its weight in the filled states can be too high.", "These states are calculated without spin–orbit coupling, which would split Cs 5p.", "The remaining notes are on the crystal's structure and ground state.", "With spin–orbit coupling a gap in r²SCAN+U is usually too narrow, so it needn't be nearer the real one than the gap without.", "r²SCAN+U can choose the wrong magnetic order, or give one to a crystal that really has none."], "caution": "The crystal's structure or ground state is in some doubt; see the notes after the results.", "values": {"filled_shells": {"Cs 5p": {"electrons_per_atom": 6.0, "centre_eV": -7.53, "lower_mark_eV": -7.6, "upper_mark_eV": -7.5}, "Pu 6d": {"electrons_per_atom": 1.9, "centre_eV": null, "lower_mark_eV": null, "upper_mark_eV": -2.7}, "Pu 5f": {"electrons_per_atom": 5.3, "centre_eV": -0.53, "lower_mark_eV": -2.4, "upper_mark_eV": 0.0}, "Cl 3p": {"electrons_per_atom": 5.6, "centre_eV": -2.68, "lower_mark_eV": -3.7, "upper_mark_eV": -1.9}}, "shares_within_0.3_eV_of_the_valence_band_top_percent": {"Pu 5f": 92, "Cl 3p": 7, "the rest": 1}, "shares_within_0.3_eV_of_the_conduction_band_bottom_percent": {"Pu 5f": 92, "Cl 3p": 6, "the rest": 2}, "shares_of_the_highest_filled_state_percent": {"Pu 5f": 100}, "shares_of_the_lowest_empty_state_percent": {"Pu 5f": 94, "Cl 3p": 4, "the rest": 2}, "other_spins_edge_below_the_valence_band_top_eV": 1.7, "other_spins_edge_above_the_conduction_band_bottom_eV": 1.68, "top_and_bottom_have_opposite_spins": false}, "structure": {"cell": {"a": 10.631}, "sites": [["Cs", "8c", 0.25, 0.25, 0.25], ["Li", "4a", 0, 0, 0], ["Pu", "4b", 0.5, 0.5, 0.5], ["Cl", "24e", 0.2444, 0, 0]], "relaxed_in": "r²SCAN+U (U = 1 eV on Pu)", "starting_structure": "a calculated one from the Alexandria database"}, "ground_state": {"method": "r²SCAN+U", "program": "dft", "energy_above_hull_meV_per_atom": 0, "magnetic_order": "ferromagnetic", "kind_of_order_is_decided_in_this_method": false}, "notes_on_the_results": {"notes": ["Part of Pu 6d lies far down, among the s bands, which pull its lower mark down to −14.9 eV, and can pull its centre too, which comes out at −5.88 eV, so neither is given as a value.", "The highest energy at which Cs 5p holds most of the states is −7.45 eV, and the next band begins 2.85 eV above that.", "The remaining notes are on the crystal's structure and ground state.", "The ground state's moments on plutonium are the spins alone, without the orbital moments that spin–orbit coupling brings. The real moments on plutonium, and their order, may be quite different, or they may vanish.", "The magnetic order is undecided, since the lowest states are too close to rank with confidence. The spins lie 7.5 Å or more apart and hardly couple, so they would be paramagnetic at all but the lowest temperatures.", "An order of the f orbitals shifts atoms by up to 0.02 Å, which is averaged out in the structure that is given.", "The electrons with a U may settle in several states, and this is the lowest that a search found in this cell."]}, "run_times": {"this_property": ["r²SCAN+U single point with density of states (10 atoms, 5×5×5 k-mesh, 11×11×11 k-mesh for the density of states, spin-polarised): 51 s on 16 vCPUs (Intel Xeon)."]}}